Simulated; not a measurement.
{"formula": "Zr2TiPt", "space_group": "P4/mmm", "property": "relaxed structure and formation energy", "method": {"name": "r²SCAN", "program": "dft", "known_error": "On alloys and other crystals with few anions or none in our tests, it missed measured formation enthalpies by 0.05 eV per atom and volumes by 1.5% on average. Its competing phases and elements may have used any of our builds. Put on one zero, their energies agreed within 0.13 meV per atom in nine of ten, but about one magnetic run in fifty ended in another state."}, "notes": ["A learned potential took the relaxation's first steps, and DFT finished it. No distortion of lower symmetry was looked for, except any that an order of spins or orbitals brings, so the crystal may be unstable against one.", "The values with spin–orbit coupling rest on a further run, with no atom moved and the spins started along c. All the others leave it out.", "The hull is built from a list of measured and predicted phases of these elements, in the same method. Most of those were relaxed by a learned potential and then loosely by DFT, which in a few left the potential's cell as it was.", "In our tests the cohesive energies of 22 transition metals missed by 0.4 eV per atom on average, and a compound carries its elements' errors in proportion.", "The states at the Fermi level are averaged over about 0.1 eV.", "The formation energy is relative to ω-Zr (lower in r²SCAN than its usual form), ω-Ti (lower in r²SCAN than its usual form) and fcc Pt.", "Our list of phases has no other structure of this formula, so none was compared.", "r²SCAN can give a metal moments that are too large, or that the real one lacks, and can choose the wrong order."], "values": {"formation_energy_eV_per_atom": -0.568, "energy_above_hull_meV_per_atom": 83, "cohesive_energy_eV_per_atom": 6.0, "band_gap_eV": 0.0, "states_at_fermi_level_per_eV_per_atom": 0.78, "unenhanced_sommerfeld_coefficient_mJ_per_K2_per_mol_of_atoms": 1.83, "density_g_per_cm3": 9.12, "volume_Å3_per_atom": 19.37, "magnetic_order": "antiferromagnetic", "kind_of_order_is_decided_in_this_method": true, "net_moment_μB_per_formula_unit": 0.0, "formation_energy_with_spin_orbit_eV_per_atom": -0.562, "band_gap_with_spin_orbit_eV": 0.0, "states_at_fermi_level_with_spin_orbit_per_eV_per_atom": 0.75, "dimensions_of_bonding": 3, "is_polar": false, "nearest_neighbours_Å": {"Zr–Pt": 2.9, "Zr–Ti": 2.96}, "neighbours": {"Zr": "4 Pt at 2.90 Å, 4 Ti at 2.96 Å and 6 Zr (1 at 3.22, 4 at 3.41 and 1 at 3.43 Å)", "Ti": "8 Zr at 2.96 Å, 2 Pt at 3.33 Å and 4 Ti at 3.41 Å", "Pt": "8 Zr at 2.90 Å, 2 Ti at 3.33 Å and 4 Pt at 3.41 Å"}, "lowest_mixture_of_other_formulas": [{"formula": "Zr3Pt", "space_group": "I-42m", "share_of_atoms": 0.667, "formation_energy_eV_per_atom": -0.63, "structure_is_from": "our own calculations"}, {"formula": "Ti3Pt", "space_group": "Pm-3n", "share_of_atoms": 0.333, "formation_energy_eV_per_atom": -0.694, "structure_is_from": "the Materials Project"}], "energy_above_that_mixture_meV_per_atom": 83}, "structure": {"cell": {"a": 3.411, "c": 6.657}, "sites": [["Zr", "2g", 0, 0, 0.2579], ["Ti", "1c", 0.5, 0.5, 0], ["Pt", "1d", 0.5, 0.5, 0.5]], "relaxed_in": "r²SCAN", "before_relaxation": {"source": "a calculated one from the Alexandria database", "space_group": "P4/mmm", "cell": {"a": 3.352, "c": 6.878}, "sites": [["Zr", "2g", 0, 0, 0.2575], ["Ti", "1c", 0.5, 0.5, 0], ["Pt", "1d", 0.5, 0.5, 0.5]]}}, "run_times": {"relaxation_and_ground_state": ["The learned potential PET-MAD, first guess at the structure, which DFT may not use (4 atoms): 8 s on 4 vCPUs (Intel Xeon).", "r²SCAN single point, 12 runs: from 4 s (4 atoms, 128 k-points, spin-polarised) to 23 s (8 atoms, 250 k-points, spin-polarised, light settings) on 4 vCPUs, summing to 1.9 min.", "r²SCAN single point, 2 runs (8 atoms, 1,568 k-points, spin-polarised): 11 to 26 s each on 16 vCPUs.", "r²SCAN relaxation (4 atoms, 486 k-points, spin-polarised, 6 steps): 14 s on 4 vCPUs (AMD EPYC).", "r²SCAN relaxation, 6 runs (spin-polarised): from 6 s (8 atoms, 256 k-points, 5 steps) to 41 s (8 atoms, 1,568 k-points, 4 steps) on 16 vCPUs, summing to 1.9 min.", "r²SCAN single point with band energies (8 atoms, 1,568 k-points, bands at 157 k-points, spin-polarised): 24 s on 16 vCPUs (Intel Xeon).", "r²SCAN single point with density of states (8 atoms, 108 k-points, 864-point k-mesh for the density of states, spin-polarised): 13 s on 4 vCPUs (AMD EPYC).", "r²SCAN+SOC single point with density of states (8 atoms, 108 k-points, 864-point k-mesh for the density of states): 16 s on 16 vCPUs (AMD EPYC).", "Together these used 61 vCPU-minutes."]}}